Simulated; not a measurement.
{"formula": "FrNiGaF6", "space_group": "Imma", "property": "Bader charges", "method": {"name": "r²SCAN+U (U = 2.4 eV on Ni), with Bader's analysis of the density", "program": "our DFT code", "known_error": "In our tests on over 100 crystals, our DFT code's and VASP's mean charges of an element differed by 0.01 e in the median, and by about 0.3 e at most, in perchlorates, where our DFT code's match a calculation with all the electrons."}, "notes": ["A Bader charge is not an oxidation state: in a salt it's usually smaller, and in an alloy it also counts how the atoms share the space.", "Our own script averages the atoms' charges, and gives any maximum of the density on a bond between two like atoms of a non-metal or metalloid to those atoms.", "The values leave out spin–orbit coupling.", "The remaining notes are on the crystal's structure and ground state.", "Nearly all the compounds of Fr from which the hull is built are copies of like elements' compounds, so a missing competing phase is likelier than usual.", "In our tests on five chlorides and bromides, the gap in r²SCAN with a U was up to 1.5 eV too narrow. We have tested no fluoride, whose gap may be several eV too narrow.", "r²SCAN+U can choose the wrong magnetic order, or give one to a crystal that really has none."], "structure": {"cell": {"a": 7.288, "b": 7.301, "c": 10.297}, "sites": [["Fr", "4e", 0, 0.25, 0.6225], ["Ni", "4c", 0.25, 0.25, 0.25], ["Ga", "4a", 0, 0, 0], ["F", "4e", 0, 0.25, 0.3239], ["F", "4e", 0, 0.25, 0.9399], ["F", "16j", 0.1839, 0.05, 0.1221]], "relaxed_in": "r²SCAN+U (U = 2.4 eV on Ni)", "starting_structure": "a guess, made by putting other elements into another crystal's structure, with its cell estimated from like compounds, by learned potentials and a fit to DFT's volumes"}, "values": {"mean_charges_e": {"Fr": 0.96, "Ni": 1.52, "Ga": 2.21, "F": -0.78}, "mean_basin_volumes_Å3": {"Fr": 39.5, "Ni": 8.7, "Ga": 6.4, "F": 13.7}}, "ground_state": {"method": "r²SCAN+U", "program": "our DFT code", "energy_above_hull_meV_per_atom": 0, "magnetic_order": "antiferromagnetic"}, "run_times": {"this_property": ["Our DFT code, r²SCAN+U single point with Bader charges (18 atoms, 5×5×5 k-mesh, spin-polarised): 20 s on 16 vCPUs (AMD EPYC)."]}}